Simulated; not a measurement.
{"formula": "Ni4TiGeO8", "space_group": "F-43m", "property": "refractive index and optical absorption", "method": {"name": "r²SCAN+U by independent particles, moved to HSE06's gap, without excitons, local fields, phonons or spin–orbit coupling", "program": "dft", "known_error": "We have no test on magnets, and in our tests on 54 other crystals with direct gaps over 1.2 eV, it missed the refractive index measured below the gap by 3% on average."}, "notes": ["In a magnet one shift for all transitions is crude, and those within an ion's own shell, which colour many such crystals, are missing. Its magnetic order, with its orbitals, has less symmetry than the given structure, and so adds to any difference between polarisations. Domains, or warmth, would average that part out.", "The onsets share the error of HSE06's gap. In our tests on 44 magnetic insulators of 3d metals, HSE06 missed the measured gap, mostly an edge of absorption, by 0.7 eV on average, and was usually too wide.", "The remaining notes are on the crystal's structure and ground state.", "In our tests on oxides of divalent Mn or Ni, the gap in r²SCAN with a U was mostly too narrow, by up to 1.8 eV.", "r²SCAN+U can choose the wrong magnetic order, or give one to a crystal that really has none."], "caution": "Some of these results are doubtful; see the notes after them.", "structure": {"cell": {"a": 8.298}, "sites": [["Ni", "16e", 0.6256, 0.6256, 0.6256], ["Ti", "4a", 0, 0, 0], ["Ge", "4c", 0.25, 0.25, 0.25], ["O", "16e", 0.3744, 0.3744, 0.3744], ["O", "16e", 0.8723, 0.8723, 0.8723]], "relaxed_in": "r²SCAN+U (U = 2.4 eV on Ni and 1.4 eV on Ti)", "starting_structure": "a calculated one from the Materials Project"}, "values": {"refractive_index_at_long_wavelengths": 2.07, "electronic_permittivity": 4.27, "refractive_index_at_589_nm": 2.12, "abbe_number": 29, "onset_of_direct_absorption_at_1_per_μm_eV": 4.57, "onset_above_band_gap_eV": 0.39, "onset_of_direct_absorption_at_10_per_μm_eV": 4.8, "direct_absorption_at_589_nm_per_μm": 0, "efficiency_of_an_ideal_solar_cell_0.5_μm_thick_by_direct_absorption_percent": 0.0}, "ground_state": {"method": "r²SCAN+U", "program": "dft", "energy_above_hull_meV_per_atom": 2, "magnetic_order": "antiferromagnetic"}, "notes_on_the_results": {"notes": ["Every transition is moved up by 1.05 eV, which makes the least direct gap 4.18 eV, as in HSE06. That is also its band gap.", "The transition across r²SCAN+U's least direct gap is forbidden or nearly so: its Kane energy 2|p|²/m is under 0.01 eV. The first transition at that point whose mean Kane energy is 1 eV or more lies 1.06 eV higher.", "Direct absorption that is under 1 per μm, but can still matter in a thick piece, begins at the least direct gap of 4.18 eV.", "Some polarisation reaches 1 per μm at 4.53 eV, and at 4.61 eV all of them do, a spread of 0.08 eV.", "Up to 11 eV, the mean ε₂, smoothed, has a peak of 4.5 at 7.0 eV.", "The order of its spins splits polarisations that the given structure makes alike, so the spread of the onsets is unsure, and the birefringence may owe something to that order."]}, "run_times": {"this_property": ["HSE06 single point with band energies (28 atoms, 32 k-points, bands at 2 k-points, spin-polarised): 1.8 min on 16 vCPUs (AMD EPYC).", "r²SCAN+U single point with independent-particle optics, 2 runs (28 atoms, 216 k-points, spin-polarised): 1.9 min (1 k-point for the optics, 90 empty bands) and 19 min (119 empty bands) on 16 vCPUs (AMD EPYC).", "Together these used 5.9 vCPU-hours."]}}